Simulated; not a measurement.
{"formula": "Cs2NaBiF6", "space_group": "Fm-3m", "property": "elastic stiffness", "method": {"name": "r²SCAN, from the stresses under strains of about 1% with the atoms relaxed, at 0 K", "program": "dft", "known_error": "In our tests of r²SCAN on semiconductors and insulators without moments, the bulk modulus was typically 6% from the measured one (167 crystals), and the shear modulus 4%, mostly too high (57)."}, "notes": ["The constants are the independent ones, in Voigt's notation.", "The first three moduli are a polycrystal's, as Hill's means of Reuss's and Voigt's bounds, and they give the sound speeds and the Debye temperature. The hydrostatic bulk modulus is a single crystal's, in the limit of zero pressure. The minimum conductivity is Cahill's estimate of what vibrations alone would carry in the same solid fully disordered, at high temperature, and isn't the crystal's.", "An elastically stable crystal can still have unstable vibrations.", "The values leave out spin–orbit coupling.", "The remaining notes are on the crystal's structure and ground state.", "Without spin–orbit coupling, the gap in r²SCAN of a compound of Pb, Bi or Po can be far wider than the real one, as it is in PbTe and Bi₂Te₃.", "With spin–orbit coupling a gap in r²SCAN is usually too narrow, so it needn't be nearer the real one than the gap without."], "values": {"bulk_modulus_GPa": 36.8, "shear_modulus_GPa": 19.5, "young_modulus_GPa": 49.8, "poisson_ratio": 0.27, "elastically_stable": true, "elastic_constants_GPa": {"C11": 66.2, "C12": 22.2, "C44": 18.0}, "density_g_per_cm3": 5.3, "hydrostatic_bulk_modulus_GPa": 36.8, "bulk_modulus_bounds_GPa": [36.8, 36.8], "shear_modulus_bounds_GPa": [19.4, 19.6], "universal_anisotropy_index": 0.05, "bulk_over_shear_modulus": 1.89, "young_moduli_along_x_y_z_GPa": [55.0, 55.0, 55.0], "linear_compressibilities_along_x_y_z_per_TPa": [9.04, 9.04, 9.04], "longitudinal_sound_speed_km_per_s": 3.44, "transverse_sound_speed_km_per_s": 1.92, "mean_sound_speed_km_per_s": 2.14, "debye_temperature_K": 238, "minimum_lattice_thermal_conductivity_W_per_m_K": 0.57}, "structure": {"cell": {"a": 9.154}, "sites": [["Cs", "8c", 0.25, 0.25, 0.25], ["Na", "4a", 0, 0, 0], ["Bi", "4b", 0.5, 0.5, 0.5], ["F", "24e", 0.2524, 0, 0]], "relaxed_in": "r²SCAN", "starting_structure": "a measured one from the Crystallography Open Database"}, "ground_state": {"method": "r²SCAN", "program": "dft", "energy_above_hull_meV_per_atom": 0, "magnetic_order": "none"}, "run_times": {"this_property": ["r²SCAN relaxation in a fixed cell for the elastic constants (10 atoms, 5×5×5 k-mesh, 3 steps): 9 s on 16 vCPUs (AMD EPYC).", "r²SCAN relaxation in a fixed cell for the elastic constants, 2 runs (10 atoms, 5×5×5 k-mesh): 8 s (2 steps) and 16 s (3 steps) on 4 vCPUs (AMD EPYC).", "Together these used 4.0 vCPU-minutes."]}}